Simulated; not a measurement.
{"formula": "KCo5Se8", "space_group": "C2/m", "property": "electric field gradients and quadrupole couplings", "method": {"name": "r²SCAN", "program": "dft", "known_error": "In our tests on 74 crystals, 83 quadrupole couplings of various elements lay typically 10% from the measured ones, and within 25% four times in five, though small ones can be far off."}, "notes": ["The gradients are for atoms at rest. Vzz is the tensor's principal value of largest size. A coupling is the size of eQVzz/h, for the isotope's tabulated quadrupole moment Q (Stone, IAEA, INDC(NDS)-0833, 2021). A site's number counts its element's sites in the structure's order."], "caution": "Some of these results are doubtful; see the notes after them.", "values": {"sites": {"K": {"Vzz_1e21_V_per_m2": -1.93, "asymmetry": 0.68, "isotope": "39K", "quadrupole_coupling_size_MHz": 2.82, "highest_NQR_line_MHz": 1.51}, "Co1": {"Vzz_1e21_V_per_m2": -4.2, "asymmetry": 0.69, "Vzz_axis": "towards a neighbouring Se", "isotope": "59Co", "quadrupole_coupling_size_MHz": 42.6, "highest_NQR_line_MHz": 8.67}, "Co2": {"Vzz_1e21_V_per_m2": 1.27, "asymmetry": 0.76, "Vzz_axis": "at 61° to its shortest bond (to Se)", "isotope": "59Co", "quadrupole_coupling_size_MHz": 12.9, "highest_NQR_line_MHz": 2.6}, "Co3": {"Vzz_1e21_V_per_m2": 1.99, "asymmetry": 0.91, "Vzz_axis": "at 55° to its shortest bond (to Se)", "isotope": "59Co", "quadrupole_coupling_size_MHz": 20.2, "highest_NQR_line_MHz": 3.95}, "Se1": {"Vzz_1e21_V_per_m2": 4.76, "asymmetry": 0.13}, "Se2": {"Vzz_1e21_V_per_m2": -5.87, "asymmetry": 0.05}, "Se3": {"Vzz_1e21_V_per_m2": -7.69, "asymmetry": 0.38}, "Se4": {"Vzz_1e21_V_per_m2": 7.48, "asymmetry": 0.77}}}, "structure": {"cell": {"a": 18.247, "b": 3.528, "c": 8.505, "beta": 105.93}, "sites": [["K", "2a", 0, 0, 0], ["Co", "2d", 0, 0.5, 0.5], ["Co", "4i", 0.1596, 0, 0.4785], ["Co", "4i", 0.2041, 0, 0.8245], ["Se", "4i", 0.0758, 0, 0.642], ["Se", "4i", 0.2608, 0, 0.3462], ["Se", "4i", 0.3241, 0, 0.0161], ["Se", "4i", 0.4138, 0, 0.6674]], "relaxed_in": "r²SCAN", "starting_structure": "a calculated one from the Alexandria database"}, "ground_state": {"method": "r²SCAN", "program": "dft", "energy_above_hull_meV_per_atom": 21, "magnetic_order": "none"}, "notes_on_the_results": {"notes": ["By Löwdin's projections, Co1's d orbitals hold 7.82 electrons, and dxy + dx²−y² − (dxz + dyz)/2 − dz² is −0.10, with z along the axis of Vzz; Co2's d orbitals hold 7.83 electrons, and dxy + dx²−y² − (dxz + dyz)/2 − dz² is 0.00, with z along the axis of Vzz; Co3's d orbitals hold 7.83 electrons, and dxy + dx²−y² − (dxz + dyz)/2 − dz² is +0.04, with z along the axis of Vzz. These counts move charge from anions to cations, so they compare only between sites with like neighbours, and to about 0.03 electron. A positive imbalance makes Vzz more positive, but uneven p orbitals, which aren't counted, often outweigh it.", "Where the asymmetry is near 1, Vzz's sign and axis say little.", "The remaining notes are on the crystal's structure and ground state.", "In r²SCAN, a gap as narrow as this crystal's is often half the real one, or less."]}, "run_times": {"this_property": ["r²SCAN single point with electric field gradients (14 atoms, 192 k-points): 15 s on 16 vCPUs (Intel Xeon).", "r²SCAN single point (14 atoms, 192 k-points): 25 s on 16 vCPUs (Intel Xeon).", "Together these used 11 vCPU-minutes."]}}